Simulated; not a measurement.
{"formula": "BaAg4Cu3F12", "space_group": "Im-3", "property": "effective masses", "method": {"name": "r²SCAN without spin–orbit coupling or phonons, as the bare bands' conductivity masses, averaged over each edge's carriers at 300 K", "program": "The DFT code and BoltzTraP2 26.3.1"}, "notes": ["The distance to the next band is the least at one k-point, among the states within 0.1 eV of the edge.", "A density-of-states mass is that of one band with both spins which would hold as many carriers.", "Spin–orbit coupling splits a degenerate valence top, and in our tests on nine cubic crystals made the holes' density-of-states mass 1.8 times lighter.", "The moments are held in their order, which a real crystal may have lost at 300 K. Another order, even of nearly the same energy, can halve or double a heavy mass.", "The remaining notes are on the crystal's structure and ground state.", "r²SCAN can choose the wrong magnetic order, or give one to a crystal that really has none."], "caution": "Some of these results are doubtful; see the notes after them.", "values": {"electron_mass_mₑ": 8.4, "electron_density_of_states_mass_mₑ": 7.4, "effective_density_of_conduction_states_at_300_K_per_cm3": 5.1e+20, "conduction_bottom_at": "H", "distance_to_the_next_conduction_band_of_its_spin_eV": 0.0, "distance_to_the_conduction_bottom_of_the_other_spin_eV": 0.72, "hole_mass_mₑ": 2.6, "hole_density_of_states_mass_mₑ": 4.2, "effective_density_of_valence_states_at_300_K_per_cm3": 2.2e+20, "valence_top_at": "Γ", "distance_to_the_next_valence_band_of_its_spin_eV": 0.0, "distance_to_the_valence_top_of_the_other_spin_eV": 0.09}, "structure": {"cell": {"a": 8.419}, "sites": [["Ag", "8c", 0.25, 0.25, 0.25], ["Ba", "2a", 0, 0, 0], ["Cu", "6b", 0, 0.5, 0.5], ["F", "24g", 0, 0.1493, 0.3318]], "relaxed_in": "r²SCAN", "starting_structure": "a calculated one from the Alexandria database"}, "ground_state": {"method": "r²SCAN", "program": "dft", "energy_above_hull_meV_per_atom": 92, "magnetic_order": "ferromagnetic", "kind_of_order_is_decided_in_this_method": false}, "notes_on_the_results": {"notes": ["Three bands of one spin meet at the conduction bottom, to within 5 meV.", "Three bands of one spin meet at the valence top, to within 5 meV.", "HSE06 puts the conduction bottom at Γ, so the electrons' masses may differ from these.", "The gap of these bands, 0.93 eV, is well under HSE06's, 3.07, but HSE06 can overstate the gaps of such compounds, so either may be the nearer.", "The remaining notes are on the crystal's structure and ground state.", "The magnetic order is undecided, since the lowest states are too close to rank with confidence.", "The gap depends on the order: in r²SCAN and on the same k-points, another state, with opposed spins and no net moment, has a gap that is 0.12 eV wider.", "Without a U, the gap in r²SCAN of a compound with moments on an open d shell can be several times too narrow."], "on_the_method": {"known_error": "We have no test on magnets or on bands as narrow as its electrons', whose masses depend strongly on the functional, and whose real carriers often hop as small polarons."}}, "run_times": {"this_property": ["r²SCAN single point with band energies, 5 runs (20 atoms, 6×6×6 k-mesh, spin-polarised): from 14 s (bands at 18 k-points) to 51 s (bands at 320 k-points) on 16 vCPUs (AMD EPYC), summing to 3.1 min.", "BoltzTraP2, band interpolation and Boltzmann transport (20 atoms, 13 bands, 225 irreducible k-points): 6 s on 4 vCPUs (Intel Xeon).", "Together these used 50 vCPU-minutes."]}}